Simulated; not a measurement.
{"formula": "Sc3ZnGa3Ge2", "space_group": "P-62m", "property": "relaxed structure and formation energy", "method": {"name": "r²SCAN", "program": "dft", "known_error": "On alloys and other crystals with few anions or none in our tests, it missed measured formation enthalpies by 0.05 eV per atom and volumes by 1.5% on average. Its competing phases and elements may have used any of our builds. Put on one zero, their energies agreed within 0.13 meV per atom in nine of ten, but about one magnetic run in fifty ended in another state."}, "notes": ["A learned potential took the relaxation's first steps, and DFT finished it. No distortion of lower symmetry was looked for, except any that an order of spins or orbitals brings, so the crystal may be unstable against one.", "The hull is built from a list of measured and predicted phases of these elements, in the same method. Most of those were relaxed by a learned potential and then loosely by DFT, which in a few left the potential's cell as it was.", "In our tests the cohesive energies of 22 transition metals missed by 0.4 eV per atom on average, and a compound carries its elements' errors in proportion.", "The states at the Fermi level are averaged over about 0.1 eV.", "Our list of phases has no other structure of this formula, so none was compared."], "structure": {"cell": {"a": 6.825, "c": 3.916}, "sites": [["Sc", "3f", 0.3982, 0, 0], ["Zn", "1a", 0, 0, 0], ["Ga", "3g", 0.7503, 0, 0.5], ["Ge", "2d", "1/3", "2/3", 0.5]], "relaxed_in": "r²SCAN", "before_relaxation": {"source": "a calculated one from the Alexandria database", "space_group": "P-62m", "cell": {"a": 6.895, "c": 3.926}, "sites": [["Sc", "3f", 0.3964, 0, 0], ["Zn", "1a", 0, 0, 0], ["Ga", "3g", 0.7478, 0, 0.5], ["Ge", "2d", "1/3", "2/3", 0.5]]}}, "values": {"formation_energy_eV_per_atom": -0.58, "energy_above_hull_meV_per_atom": 58, "cohesive_energy_eV_per_atom": 3.89, "band_gap_eV": 0.0, "states_at_fermi_level_per_eV_per_atom": 0.4, "unenhanced_sommerfeld_coefficient_mJ_per_K2_per_mol_of_atoms": 0.94, "density_g_per_cm3": 5.83, "volume_Å3_per_atom": 17.55, "magnetic_order": "none", "dimensions_of_bonding": 3, "is_polar": false, "nearest_neighbours_Å": {"Zn–Ga": 2.6, "Ga–Ge": 2.61, "Sc–Zn": 2.72}, "neighbours": {"Sc": "1 Zn at 2.72 Å, 4 Ge at 2.86 Å, 6 Ga (4 at 3.08 and 2 at 3.10 Å) and 4 Sc at 3.62 Å", "Zn": "6 Ga at 2.60 Å and 3 Sc at 2.72 Å", "Ga": "2 Zn at 2.60 Å, 2 Ge at 2.61 Å, 2 Ga at 2.95 Å and 6 Sc (4 at 3.08 and 2 at 3.10 Å)", "Ge": "3 Ga at 2.61 Å and 6 Sc at 2.86 Å"}, "shortest_distances_of_other_pairs_Å": {"Zn–Zn": 3.92, "Ge–Ge": 3.92}, "lowest_mixture_of_other_formulas": [{"formula": "Sc2ZnGa5", "space_group": "Pbam", "share_of_atoms": 0.533, "formation_energy_eV_per_atom": -0.519, "structure_is_from": "Alexandria"}, {"formula": "ScGe", "space_group": "Cmcm", "share_of_atoms": 0.311, "formation_energy_eV_per_atom": -0.895, "structure_is_from": "the Materials Project"}, {"formula": "ScZnGe", "space_group": "P6_3/mmc", "share_of_atoms": 0.133, "formation_energy_eV_per_atom": -0.625, "structure_is_by_analogy": true}, {"formula": "Ge", "share_of_atoms": 0.022}], "energy_above_that_mixture_meV_per_atom": 58}, "notes_on_the_results": {"notes": ["The formation energy is relative to hcp Sc (ferromagnetic in r²SCAN, unlike the real metal; the moments lower that metal by about 40 meV per Sc atom), hcp Zn, α-Ga and diamond Ge.", "No lower state came from starting with parallel or opposed spins."]}, "run_times": {"relaxation_and_ground_state": ["The learned potential PET-MAD, first guess at the structure, which DFT may not use (9 atoms): 9 s on 4 vCPUs (AMD EPYC).", "r²SCAN single point, 11 runs: from 7 s (9 atoms, 225 k-points, light settings) to 20 s (9 atoms, 225 k-points, spin-polarised, light settings) on 4 vCPUs (AMD EPYC), summing to 2.3 min.", "r²SCAN single point, 3 runs (18 atoms, spin-polarised, light settings): from 13 s to 29 s (both of those: 180 k-points) on 16 vCPUs, summing to 61 s.", "r²SCAN relaxation (9 atoms, 360 k-points, 5 steps): 24 s on 4 vCPUs (AMD EPYC).", "r²SCAN single point with band energies (9 atoms, 360 k-points, bands at 144 k-points): 11 s on 16 vCPUs (AMD EPYC).", "Together these used 31 vCPU-minutes."]}}